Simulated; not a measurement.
{"material": "amorphous SiO₂/largely crystalline HfO₂ with an oxide layer of 75% Sc and 25% Mo", "family": "dipole layers between amorphous silica and largely crystalline hafnia", "design": {"dopant": "Sc", "codopant": "Mo", "share": 25}, "added_cations_1e14_per_cm2": {"Mo": 1.81, "Sc": 5.44}, "method": "Learned potentials made this structure. NEP89 quenched the two films, and PET-MAD relaxed them, and then, with every mass set to 25 u, melted the middle of the stack at 5000 K, held it at 3200 K for 4.5 ps, cooled it to 1400 K in 9 ps and then to 100 K, and relaxed it. r²SCAN at 500 eV (PAW, Γ point, dipole correction) then relaxed it for up to 12 steps, towards 0.12 eV/Å. Atoms tagged 0 stayed where the potentials put them, and those tagged 2 moved as one body. The undoped stacks' and crystalline oxides' values were calculated beforehand in the DFT code, with the same PAW files. A threshold shift is the vacuum step of a blank, which is the same stack with a layer of HfO₂, less this stack's.", "check_against_measurements": "This method missed its check: for six elements, differences between mean shifts were 0.32 V off, where 0.25 was allowed and predicting no change gives 0.44. That supports a large change's direction, and not its size. The other quantities are unchecked. No measured shift was compared for Mo. Measured with Sc alone, in other stacks: −0.05 V for a whole film of its oxide, with fixed charge taken out (Adachi et al., ECS Transactions 11(4), 157, 2007).", "limits": "There is no silicon channel, gate metal or fixed charge, and the layer was put at the interface by hand. The potentials have no explicit long-range electrostatics. PET-MAD's energies favour large dipoles more than r²SCAN's do, so it probably exaggerates differences between layers. The slab's free faces can set its gap. The melt's height is fixed by an assumed volume for each oxide, which the added thickness mostly repeats.", "note": "This is one small glass. Its step scatters from glass to glass by 0.6 to 1.2 V, depending on the layer, so only the mean of many is a prediction. A state's shares are as the DFT code divides it among the atoms, and another division would give other shares.", "zero_of_the_shifts": "The blank only adds HfO₂ to HfO₂, which should shift nothing, yet its vacuum step lies 0.26 ± 0.05 V from that of the stack with no layer, for an unknown cause. So the zero of these shifts is unsure by about that much, and those from the blank were mostly more negative than the measured ones. This layer's mean shift is negative from the blank and positive from the stack with no layer, so the calculation doesn't show which way it moves a threshold.", "threshold_shift_of_all_cells_V": {"mean": -0.052, "standard_error": 0.078, "cells": 125, "mean_from_the_stack_with_no_layer": 0.204}, "r2SCAN": {"vacuum_step_hafnia_less_silica_eV": -2.453, "slab_gap_eV": 2.679, "highest_filled_state_shares": {"Si": 0.01, "O": 0.94, "Hf": 0.01, "Sc": 0.03, "Mo": 0.01}, "lowest_empty_state_shares": {"Si": 0.02, "O": 0.37, "Hf": 0.0, "Sc": 0.02, "Mo": 0.59}, "threshold_shift_V": 0.675, "largest_force_left_eV_per_angstrom": 0.386, "dopants": {"Mo": {"effective_coordination_number": 4.13, "oxygen_bond_angstrom": 1.818, "share_of_its_oxygens_on_Si": 0.4, "share_of_its_oxygens_on_Hf": 0.3}, "Sc": {"effective_coordination_number": 4.95, "oxygen_bond_angstrom": 2.089, "share_of_its_oxygens_on_Si": 0.38, "share_of_its_oxygens_on_Hf": 0.58}}, "Si_O_Si_bridges": 42, "oxygens_on_one_Si": 12, "O_O_bonds": 0}, "structure_from_the_learned_potentials": {"cell_angstrom": [10.5, 10.5, 29.0], "elements": "Si O O Si O O O O O O O O O O Si O O O O Si O Si O Si O O O Si O O Si O Si Si O O O O O Si O O Si Si Si Si Si O O O O O O Si Si O O O Si Si Si Si O O O O O O Si Si O O O O O Hf O O Hf Hf O O O Hf Hf O Hf O Hf O O Hf O O O O O O O O O O Hf Hf O Hf O Hf Hf Hf O O Hf O O O O O O O O Hf O O O O O O Hf O O Hf O Hf Hf O Hf O Hf Hf Hf O O O Sc O Sc O O O O O Sc Sc Sc Mo O O Mo O O O O Sc O O O", "tags": "01100000110010110111111101010010011001101110101111100110110000110000011012222112121222122211122222122121112111112111221112112121122211112221212211111111111111111111111", "positions_angstrom": [[5.218, 5.362, 7.907], [0.606, 4.378, 13.921], [8.37, 3.468, 9.463], [4.324, 3.213, 6.018], [1.137, 1.319, 5.834], [6.629, 0.207, 6.036], [0.399, 10.289, 7.988], [4.559, 6.758, 7.348], [2.744, 4.588, 9.826], [1.772, 0.779, 12.467], [2.836, 3.386, 5.376], [2.194, 7.564, 6.564], [0.228, 8.206, 10.192], [7.838, 1.337, 8.154], [1.758, 3.362, 9.283], [9.118, 6.084, 9.85], [4.456, 1.588, 6.147], [8.731, 9.306, 8.916], [6.804, 6.262, 11.825], [0.721, 0.662, 13.764], [5.697, 5.461, 9.424], [4.562, 9.77, 9.389], [3.604, 10.434, 10.521], [5.697, 2.594, 11.838], [0.028, 6.51, 5.416], [0.113, 9.611, 13.831], [10.154, 7.907, 7.569], [9.458, 7.32, 10.888], [5.563, 3.87, 5.142], [4.366, 4.037, 7.441], [2.931, 1.178, 11.364], [4.326, 9.26, 6.195], [7.028, 4.199, 5.844], [9.4, 4.706, 9.039], [8.275, 8.452, 11.19], [3.38, 8.829, 8.56], [7.637, 2.713, 6.052], [6.052, 9.297, 10.013], [6.799, 2.371, 13.018], [1.472, 2.885, 6.113], [4.174, 6.379, 11.205], [8.976, 7.559, 14.803], [7.712, 9.582, 10.148], [0.607, 7.782, 6.246], [2.905, 5.398, 11.214], [0.201, 0.11, 6.367], [10.414, 8.303, 14.735], [5.348, 4.16, 11.702], [1.725, 0.736, 15.083], [9.96, 1.667, 13.854], [8.731, 7.369, 17.977], [1.792, 2.91, 7.704], [9.182, 0.542, 6.055], [5.617, 5.599, 11.038], [7.664, 1.968, 9.635], [9.522, 5.233, 7.465], [6.209, 2.244, 10.305], [2.163, 2.118, 10.245], [10.381, 8.952, 8.801], [7.81, 1.194, 6.552], [5.103, 0.162, 6.588], [3.623, 8.076, 7.135], [0.305, 4.022, 9.504], [8.077, 0.648, 10.563], [5.194, 0.178, 8.196], [0.514, 9.245, 5.531], [6.644, 5.122, 7.139], [0.252, 3.848, 5.639], [9.777, 5.136, 5.878], [1.799, 1.39, 16.555], [4.238, 1.858, 12.074], [8.309, 4.967, 5.156], [1.566, 2.658, 19.101], [5.375, 8.508, 22.033], [5.376, 5.789, 21.849], [1.878, 7.044, 23.43], [1.877, 5.79, 21.849], [5.406, 2.372, 18.209], [8.848, 6.075, 19.679], [5.373, 1.788, 23.422], [1.921, 7.739, 18.232], [3.623, 0.495, 23.787], [3.506, 9.873, 20.078], [7.124, 9.626, 22.319], [0.125, 4.381, 22.336], [1.872, 3.263, 22.04], [1.954, 0.813, 19.734], [7.121, 2.936, 23.856], [8.872, 1.788, 23.425], [8.874, 3.267, 22.044], [5.454, 7.415, 18.26], [4.894, 5.477, 16.006], [7.137, 1.846, 19.911], [7.124, 8.19, 23.853], [1.868, 0.54, 21.836], [8.879, 5.795, 21.855], [8.871, 0.541, 21.836], [1.877, 8.51, 22.032], [7.353, 2.527, 16.382], [0.122, 2.935, 23.858], [5.373, 0.538, 21.835], [8.655, 4.762, 18.006], [3.624, 4.378, 22.329], [5.401, 0.82, 19.715], [0.113, 5.499, 16.636], [5.402, 5.972, 19.733], [3.626, 8.192, 23.851], [1.795, 6.219, 19.776], [7.14, 8.629, 18.477], [3.508, 3.392, 18.622], [7.111, 9.865, 20.181], [3.699, 4.629, 20.242], [5.375, 7.042, 23.432], [5.347, 9.982, 18.219], [0.094, 4.765, 20.039], [3.713, 1.886, 20.009], [7.121, 0.494, 23.792], [3.628, 5.747, 23.804], [2.955, 4.453, 12.613], [5.604, 8.268, 13.965], [2.095, 5.012, 18.131], [3.626, 9.627, 22.315], [7.039, 4.59, 20.036], [8.784, 9.944, 18.215], [7.126, 5.747, 23.809], [7.161, 7.169, 20.014], [8.876, 8.513, 22.041], [9.276, 2.368, 18.737], [8.825, 0.683, 19.746], [5.375, 3.262, 22.037], [0.133, 5.748, 23.812], [1.871, 1.788, 23.423], [0.186, 10.207, 20.08], [7.396, 3.164, 18.357], [3.804, 8.555, 18.487], [1.077, 7.163, 14.363], [0.126, 9.629, 22.317], [0.12, 0.494, 23.792], [8.878, 7.045, 23.437], [0.198, 3.863, 18.004], [7.124, 4.381, 22.334], [6.618, 6.245, 15.727], [3.622, 2.936, 23.853], [0.13, 8.191, 23.851], [8.277, 2.748, 14.337], [3.226, 2.178, 16.848], [10.444, 8.73, 18.275], [5.048, 0.236, 15.221], [9.65, 6.663, 12.329], [5.085, 3.763, 15.253], [0.619, 2.495, 16.648], [1.644, 6.255, 11.826], [5.311, 2.066, 16.107], [1.628, 6.716, 16.437], [8.62, 5.998, 16.191], [5.379, 9.008, 15.476], [4.928, 4.891, 17.94], [3.927, 8.152, 16.326], [1.778, 5.51, 13.602], [0.379, 8.462, 16.305], [6.901, 8.921, 16.374], [1.758, 0.202, 17.77], [2.949, 5.665, 15.147], [8.012, 6.37, 13.333], [3.655, 7.154, 19.976], [0.026, 7.304, 19.837], [8.448, 4.735, 14.495]]}, "structure_after_r2SCAN": {"cell_angstrom": [10.5, 10.5, 29.0], "elements": "Si O O Si O O O O O O O O O O Si O O O O Si O Si O Si O O O Si O O Si O Si Si O O O O O Si O O Si Si Si Si Si O O O O O O Si Si O O O Si Si Si Si O O O O O O Si Si O O O O O Hf O O Hf Hf O O O Hf Hf O Hf O Hf O O Hf O O O O O O O O O O Hf Hf O Hf O Hf Hf Hf O O Hf O O O O O O O O Hf O O O O O O Hf O O Hf O Hf Hf O Hf O Hf Hf Hf O O O Sc O Sc O O O O O Sc Sc Sc Mo O O Mo O O O O Sc O O O", "tags": "01100000110010110111111101010010011001101110101111100110110000110000011012222112121222122211122222122121112111112111221112112121122211112221212211111111111111111111111", "positions_angstrom": [[5.218, 5.362, 7.907], [0.28, 4.744, 13.715], [8.424, 3.455, 9.469], [4.324, 3.213, 6.018], [1.137, 1.319, 5.834], [6.629, 0.207, 6.036], [0.399, 10.289, 7.988], [4.559, 6.758, 7.348], [2.753, 4.807, 9.565], [1.667, 1.004, 12.103], [2.836, 3.386, 5.376], [2.194, 7.564, 6.564], [0.26, 8.34, 10.221], [7.838, 1.337, 8.154], [1.84, 3.482, 9.2], [9.23, 6.076, 9.88], [4.456, 1.588, 6.147], [8.723, 9.243, 8.951], [6.674, 6.294, 11.684], [0.561, 1.136, 13.31], [5.68, 5.442, 9.409], [4.576, 9.75, 9.374], [3.654, 10.472, 10.488], [5.611, 2.734, 11.846], [0.028, 6.51, 5.416], [-0.17, 10.163, 13.362], [10.154, 7.907, 7.569], [9.616, 7.31, 10.872], [5.563, 3.87, 5.142], [4.366, 4.037, 7.441], [2.998, 1.281, 11.221], [4.326, 9.26, 6.195], [7.028, 4.199, 5.844], [9.454, 4.689, 9.035], [8.319, 8.364, 11.236], [3.38, 8.829, 8.56], [7.637, 2.713, 6.052], [6.063, 9.24, 10.002], [6.578, 2.663, 13.171], [1.472, 2.885, 6.113], [4.06, 6.526, 11.085], [8.818, 8.18, 14.419], [7.706, 9.526, 10.172], [0.607, 7.782, 6.246], [2.738, 5.602, 10.974], [0.201, 0.11, 6.367], [10.254, 8.892, 14.309], [5.074, 4.238, 11.636], [1.538, 1.248, 14.624], [9.872, 2.218, 13.312], [8.625, 8.037, 17.454], [1.792, 2.91, 7.704], [9.182, 0.542, 6.055], [5.439, 5.653, 10.975], [7.688, 1.965, 9.644], [9.522, 5.233, 7.465], [6.295, 2.349, 10.403], [2.474, 2.306, 10.086], [10.381, 8.952, 8.801], [7.81, 1.194, 6.552], [5.103, 0.162, 6.588], [3.623, 8.076, 7.135], [0.348, 4.01, 9.526], [8.042, 0.606, 10.561], [5.194, 0.178, 8.196], [0.514, 9.245, 5.531], [6.644, 5.122, 7.139], [0.252, 3.848, 5.639], [9.777, 5.136, 5.878], [1.666, 2.019, 16.02], [4.245, 1.871, 12.088], [8.309, 4.967, 5.156], [1.464, 3.324, 18.516], [5.253, 9.181, 21.438], [5.254, 6.462, 21.254], [1.756, 7.717, 22.836], [1.755, 6.463, 21.254], [5.311, 2.994, 17.558], [8.748, 6.754, 19.129], [5.251, 2.461, 22.827], [1.834, 8.381, 17.684], [3.501, 1.168, 23.192], [3.398, 10.538, 19.49], [7.002, 10.299, 21.724], [0.003, 5.054, 21.741], [1.75, 3.936, 21.445], [1.854, 1.491, 19.161], [6.999, 3.608, 23.261], [8.75, 2.461, 22.83], [8.752, 3.94, 21.449], [5.367, 8.068, 17.691], [4.647, 6.168, 15.355], [7.003, 2.498, 19.344], [7.002, 8.863, 23.258], [1.746, 1.213, 21.24], [8.756, 6.468, 21.26], [8.749, 1.214, 21.241], [1.754, 9.183, 21.437], [7.339, 3.114, 15.885], [0.0, 3.608, 23.263], [5.251, 1.21, 21.24], [8.491, 5.421, 17.492], [3.502, 5.051, 21.734], [5.275, 1.474, 19.098], [-0.042, 6.173, 16.164], [5.285, 6.621, 19.137], [3.504, 8.865, 23.256], [1.723, 6.847, 19.174], [7.029, 9.297, 17.908], [3.427, 4.033, 17.949], [6.997, 10.533, 19.598], [3.565, 5.293, 19.63], [5.253, 7.715, 22.836], [5.237, 10.609, 17.644], [-0.01, 5.413, 19.46], [3.614, 2.561, 19.379], [6.999, 1.167, 23.197], [3.506, 6.42, 23.209], [2.508, 4.758, 12.366], [5.644, 9.043, 13.273], [2.005, 5.656, 17.518], [3.503, 10.3, 21.72], [6.898, 5.238, 19.492], [8.68, 10.608, 17.641], [7.004, 6.42, 23.214], [7.047, 7.825, 19.453], [8.754, 9.186, 21.446], [9.149, 3.052, 18.21], [8.709, 1.347, 19.157], [5.253, 3.935, 21.442], [0.011, 6.421, 23.217], [1.749, 2.461, 22.828], [0.066, 10.877, 19.511], [7.237, 3.821, 17.828], [3.707, 9.191, 17.9], [0.925, 7.788, 13.909], [0.004, 10.302, 21.722], [-0.002, 1.166, 23.197], [8.756, 7.718, 22.842], [0.072, 4.494, 17.455], [7.002, 5.054, 21.739], [6.345, 7.006, 14.936], [3.5, 3.609, 23.258], [0.007, 8.864, 23.256], [8.343, 3.348, 14.045], [3.077, 2.828, 16.248], [10.356, 9.39, 17.761], [4.837, 0.725, 14.797], [9.782, 6.71, 12.372], [4.934, 4.427, 14.733], [0.443, 3.094, 16.108], [1.414, 6.497, 11.248], [5.372, 2.671, 15.317], [1.549, 7.345, 15.879], [8.503, 6.644, 15.789], [5.316, 9.532, 14.868], [4.834, 5.568, 17.322], [3.863, 8.589, 15.705], [1.211, 5.986, 13.113], [0.282, 9.12, 15.828], [6.816, 9.553, 15.808], [1.656, 0.843, 17.242], [2.652, 6.224, 14.553], [7.681, 7.009, 13.115], [3.566, 7.825, 19.403], [-0.062, 7.95, 19.292], [8.254, 5.346, 14.237]]}, "run_times": ["melt and quench of 2 cells with the learned potential PET-MAD, 64 runs (167 atoms): 2,486 to 5,265 s each on 4 vCPUs (AMD EPYC, Intel Xeon).", "r²SCAN relaxation, 127 runs (167 atoms): 100 to 968 s each on 16 vCPUs (AMD EPYC, Intel Xeon).", "HSE06 single point, 4 runs (167 atoms): 435 to 449 s each on 16 vCPUs (AMD EPYC)."]}